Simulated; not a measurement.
{"formula": "C18H24CuN6O10", "space_group": "P-1", "property": "relaxed structure and formation energy", "method": {"name": "r²SCAN+rVV10", "program": "dft", "known_error": "On molecular and organic crystals with hydrogen in our tests, none with a Hubbard U, it put 14 formation energies 0.1 eV per atom below their measured enthalpies, and made volumes 5% too small, on average. Its competing phases and elements may have used any of our builds. Put on one zero, their energies agreed within 0.13 meV per atom in nine of ten, but about one magnetic run in fifty ended in another state."}, "notes": ["The hull is built from a list of measured and predicted phases of these elements, in the same method. Most of those were relaxed by a learned potential and then loosely by DFT, which in a few left the potential's cell as it was.", "In our tests the cohesive energies of 22 transition metals missed by 0.4 eV per atom on average, and a compound carries its elements' errors in proportion.", "The formation energy leaves out zero-point energy, which matters with so much hydrogen.", "The cohesive energy is relative to free atoms, and not to free molecules.", "An organic compound can lie far above the hull and still keep, since its bonds change only over high barriers.", "The groups are judged by their atoms' distances, and leave out bonds to metals.", "A label such as N1 counts that element's sites, in the structure's order.", "The formation energy is relative to N₂ molecules, H₂ molecules, fcc Cu, graphite and O₂ molecules.", "Our list of phases has no other structure of this formula, so none was compared.", "r²SCAN binds monovalent Cu in oxides too weakly against divalent Cu and the metal, by about 0.1 eV for each Cu atom in our test against measurement. So it makes Cu₂O unstable against CuO and Cu, though the real one is stable.", "Without a U, the gap in r²SCAN+rVV10 of a compound with moments on an open d shell can be several times too narrow.", "r²SCAN+rVV10 can choose the wrong magnetic order, or give one to a crystal that really has none."], "caution": "Some of these results are doubtful; see the notes after them.", "structure": {"cell": {"a": 7.216, "b": 7.895, "c": 9.425, "alpha": 86.8, "beta": 71.44, "gamma": 79.31}, "sites": [["N", "2i", 0.0368, 0.1344, 0.815], ["N", "2i", 0.0402, 0.0498, 0.6907], ["N", "2i", 0.1443, 0.2949, 0.6227], ["H", "2i", 0.1068, 0.377, 0.8493], ["H", "2i", 0.1277, 0.1099, 0.1803], ["H", "2i", 0.1308, 0.115, 0.462], ["H", "2i", 0.2092, 0.5879, 0.7144], ["H", "2i", 0.2733, 0.1508, 0.0187], ["H", "2i", 0.2404, 0.3079, 0.3251], ["H", "2i", 0.2834, 0.616, 0.9223], ["H", "2i", 0.3448, 0.4167, 0.9388], ["H", "2i", 0.346, 0.8185, 0.5496], ["H", "2i", 0.3556, 0.5448, 0.1663], ["H", "2i", 0.3835, 0.8277, 0.9748], ["H", "2i", 0.4113, 0.8984, 0.8139], ["Cu", "1a", 0, 0, 0], ["C", "2i", 0.097, 0.2817, 0.7744], ["C", "2i", 0.1056, 0.1477, 0.5767], ["C", "2i", 0.2169, 0.4323, 0.5303], ["C", "2i", 0.2438, 0.5772, 0.5942], ["C", "2i", 0.2603, 0.4197, 0.3761], ["C", "2i", 0.3195, 0.7074, 0.5016], ["C", "2i", 0.3308, 0.5528, 0.2854], ["C", "2i", 0.3631, 0.6973, 0.3466], ["C", "2i", 0.4448, 0.8388, 0.247], ["O", "2i", 0.1328, 0.1563, 0.0817], ["O", "2i", 0.2332, 0.512, 0.9661], ["O", "2i", 0.3259, 0.8329, 0.8932], ["O", "2i", 0.4443, 0.9774, 0.3057], ["O", "2i", 0.4873, 0.1928, 0.8935]], "relaxed_in": "r²SCAN+rVV10", "before_relaxation": {"source": "a measured one from the Crystallography Open Database", "space_group": "P-1", "cell": {"a": 7.3, "b": 7.99, "c": 9.899, "alpha": 85.34, "beta": 73.24, "gamma": 79.03}, "sites": [["N", "2i", 0.0469, 0.1231, 0.806], ["N", "2i", 0.0828, 0.0245, 0.6893], ["N", "2i", 0.1555, 0.2774, 0.6178], ["H", "2i", 0.0776, 0.3639, 0.8178], ["H", "2i", 0.107, 0.146, 0.1613], ["H", "2i", 0.1839, 0.0838, 0.4868], ["H", "2i", 0.2177, 0.5704, 0.6771], ["H", "2i", 0.2286, 0.1646, 0.03], ["H", "2i", 0.2397, 0.3021, 0.3442], ["H", "2i", 0.27, 0.624, 0.922], ["H", "2i", 0.316, 0.45, 0.927], ["H", "2i", 0.3277, 0.7889, 0.5251], ["H", "2i", 0.35, 0.5208, 0.1937], ["H", "2i", 0.384, 0.841, 0.975], ["H", "2i", 0.402, 0.911, 0.848], ["Cu", "1a", 0, 0, 0], ["C", "2i", 0.0901, 0.2734, 0.7605], ["C", "2i", 0.1476, 0.1191, 0.5795], ["C", "2i", 0.2198, 0.4155, 0.5251], ["C", "2i", 0.2448, 0.5605, 0.5801], ["C", "2i", 0.2582, 0.3996, 0.3803], ["C", "2i", 0.3109, 0.6909, 0.4887], ["C", "2i", 0.3242, 0.5307, 0.2906], ["C", "2i", 0.3525, 0.6774, 0.3431], ["C", "2i", 0.4338, 0.8158, 0.2433], ["O", "2i", 0.1051, 0.1744, 0.0745], ["O", "2i", 0.2262, 0.5346, 0.9412], ["O", "2i", 0.3408, 0.8486, 0.9069], ["O", "2i", 0.419, 0.9593, 0.2904], ["O", "2i", 0.4839, 0.2264, 0.8833]]}}, "values": {"formation_energy_eV_per_atom": -0.417, "energy_above_hull_meV_per_atom": 198, "cohesive_energy_eV_per_atom": 4.76, "band_gap_eV": 1.63, "gap_is_direct": true, "least_direct_gap_eV": 1.63, "density_g_per_cm3": 1.82, "volume_Å3_per_atom": 8.48, "magnetic_order": "ferromagnetic", "kind_of_order_is_decided_in_this_method": false, "net_moment_μB_per_formula_unit": 1.0, "covalent_groups_of_non_metals_per_formula_unit": {"C9H6N3O2": 2, "H2O": 6}, "dimensions_of_bonding": 0, "is_polar": false, "nearest_neighbours_Å": {"H–O": 0.97, "H–C": 1.08, "C–O": 1.25, "N–C": 1.3, "C–C": 1.38, "N–Cu": 1.96}, "neighbours": {"N1": "1 C at 1.31 Å, 1 N at 1.37 Å (C–N–N 109°) and 1 Cu at 1.96 Å", "N2": "1 C at 1.30 Å and 1 N at 1.37 Å (C–N–N 106°)", "N3": "3 C (1 at 1.36, 1 at 1.37 and 1 at 1.42 Å)", "H1, H3, H4, H6, H9 and H10": "1 C at 1.08 to 1.09 Å", "H2": "1 O at 0.97 Å, facing 1 N at 2.00 Å (O–H···N 131°)", "H5 and H12": "1 O at 0.99 Å, facing 1 O at 1.68 to 1.70 Å (O–H···O 164 to 174°)", "H7, H8 and H11": "1 O at 0.97 to 0.98 Å, facing 1 O at 1.76 to 1.87 Å (O–H···O 160 to 173°)", "Cu": "2 N at 1.96 Å and 4 O (2 at 2.01 and 2 at 2.40 Å) [CuN₂O₄ octahedron, uneven bonds, angles 86 to 94°]", "C1 and C2": "1 H at 1.08 to 1.09 Å and 2 N at 1.30 to 1.37 Å (N–C–N 108 to 111°)", "C3": "2 C at 1.39 Å and 1 N at 1.42 Å", "C4, C5, C6 and C7": "1 H at 1.08 Å and 2 C at 1.38 to 1.40 Å (C–C–C 119 to 121°)", "C8": "3 C (1 at 1.39, 1 at 1.40 and 1 at 1.50 Å)", "C9": "2 O at 1.25 and 1.28 Å (125° apart) and 1 C at 1.50 Å", "O1": "2 H at 0.97 and 0.99 Å (110° apart) and 1 Cu at 2.01 Å", "O2": "2 H at 0.97 and 0.98 Å (107° apart)", "O3": "2 H at 0.98 and 0.99 Å (104° apart) and 1 Cu at 2.40 Å", "O4 and O5": "1 C at 1.25 to 1.28 Å"}, "lowest_mixture_of_other_formulas": [{"formula": "(NH4)4(CO3)(HCO3)2·H2O", "space_group": "Fmm2", "share_of_atoms": 0.314, "formation_energy_eV_per_atom": -0.915, "structure_is_from": "the Materials Project"}, {"formula": "NH4CH2O2N", "space_group": "Ibam", "share_of_atoms": 0.28, "formation_energy_eV_per_atom": -0.731, "structure_is_from": "the Materials Project"}, {"formula": "C", "share_of_atoms": 0.246}, {"formula": "(NH4)2CO3·H2O", "space_group": "Pnma", "share_of_atoms": 0.144, "formation_energy_eV_per_atom": -0.855, "structure_is_from": "OQMD"}, {"formula": "Cu", "share_of_atoms": 0.017}], "energy_above_that_mixture_meV_per_atom": 198}, "measured": ["Measured at an unlisted temperature: a = 7.300 Å, b = 7.990 Å, c = 9.899 Å, α = 85.34°, β = 73.24° and γ = 79.03° (Xu et al., Acta Crystallographica E, 2011; COD 2230361). The relaxed volume is 7.8% smaller. In the measured cell, the relaxed fractional coordinates put the farthest atom 0.53 Å from its measured place."], "notes_on_the_results": {"notes": ["DFT reaches this structure both by itself and after a learned potential has taken the relaxation's first steps. No distortion of lower symmetry was looked for, except any that an order of spins or orbitals brings, so the crystal may be unstable against one.", "Its volume ends 8% smaller than in the measured structure from which it began. The calculation leaves out thermal and zero-point expansion.", "The strongest bonds, judged by their lengths, form separate CuC₁₈O₈N₆H₂₀ and H₂O groups, and the shortest contact between those is H–O at 1.68 Å. That joins two of one kind of part, and not parts of different kinds. Between atoms other than H it is O–O at 2.66 Å.", "The magnetic order is undecided, since the lowest states are too close to rank with confidence. The spins lie 7.2 Å or more apart and hardly couple, so they would be paramagnetic at all but the lowest temperatures.", "The band gap is direct, at the zone-boundary point k = (0, 0, 0.5). Both edges of the gap belong to the minority spin. The conduction bands are as low at Γ, to within 0.01 eV. Here k is in the reciprocal axes of the conventional cell."]}, "run_times": {"relaxation_and_ground_state": ["The learned potential PET-MAD, first guess at the structure, which DFT may not use (59 atoms): 24 s on 4 vCPUs (Intel Xeon).", "r²SCAN+rVV10 single point, 17 runs: from 5 s (59 atoms, 18 k-points, light settings) to 24 s (118 atoms, 9 k-points, spin-polarised, light settings) on 16 vCPUs, summing to 4.1 min.", "r²SCAN+rVV10 relaxation, 5 runs (spin-polarised): from 15 s (59 atoms, 18 k-points, 2 steps) to 73 s (59 atoms, 3×3×3 k-mesh, 14 steps) on 16 vCPUs, summing to 4.0 min.", "r²SCAN+rVV10 single point with band energies, 2 runs (59 atoms, 80 k-points, spin-polarised): 43 s (bands at 15 k-points) and 68 s (bands at 108 k-points) on 16 vCPUs (AMD EPYC).", "Together these used 2.7 vCPU-hours."]}}